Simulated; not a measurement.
{"formula": "TaNi6Ga", "space_group": "P4/mmm", "property": "relaxed structure and formation energy", "method": {"name": "r²SCAN", "program": "dft", "known_error": "On alloys and other crystals with few anions or none in our tests, it missed measured formation enthalpies by 0.05 eV per atom and volumes by 1.5% on average. Its competing phases and elements may have used any of our builds. Put on one zero, their energies agreed within 0.13 meV per atom in nine of ten, but about one magnetic run in fifty ended in another state."}, "notes": ["A learned potential took the relaxation's first steps, and DFT finished it. No distortion of lower symmetry was looked for, except any that an order of spins or orbitals brings, so the crystal may be unstable against one.", "The values with spin–orbit coupling rest on a further run, with no atom moved. All the others leave it out.", "The hull is built from a list of measured and predicted phases of these elements, in the same method. Most of those were relaxed by a learned potential and then loosely by DFT, which in a few left the potential's cell as it was.", "In our tests the cohesive energies of 22 transition metals missed by 0.4 eV per atom on average, and a compound carries its elements' errors in proportion.", "The states at the Fermi level are averaged over about 0.1 eV.", "A label such as Ni1 counts that element's sites, in the structure's order.", "The formation energy is relative to bcc Ta, ferromagnetic fcc Ni and α-Ga.", "Our list of phases has no other structure of this formula, so none was compared.", "The relaxed crystal is itself among the listed phases, one from the Materials Project."], "structure": {"cell": {"a": 3.598, "c": 7.111}, "sites": [["Ta", "1a", 0, 0, 0], ["Ni", "1c", 0.5, 0.5, 0], ["Ni", "1d", 0.5, 0.5, 0.5], ["Ni", "4i", 0, 0.5, 0.2534], ["Ga", "1b", 0, 0, 0.5]], "relaxed_in": "r²SCAN", "before_relaxation": {"source": "a calculated one from the Materials Project", "space_group": "P4/mmm", "cell": {"a": 3.596, "c": 7.131}, "sites": [["Ta", "1a", 0, 0, 0], ["Ni", "1c", 0.5, 0.5, 0], ["Ni", "1d", 0.5, 0.5, 0.5], ["Ni", "4i", 0, 0.5, 0.2533], ["Ga", "1b", 0, 0, 0.5]]}}, "values": {"formation_energy_eV_per_atom": -0.343, "energy_above_hull_meV_per_atom": 0, "cohesive_energy_eV_per_atom": 5.18, "band_gap_eV": 0.0, "states_at_fermi_level_per_eV_per_atom": 0.16, "unenhanced_sommerfeld_coefficient_mJ_per_K2_per_mol_of_atoms": 0.38, "density_g_per_cm3": 10.87, "volume_Å3_per_atom": 11.51, "magnetic_order": "none", "formation_energy_with_spin_orbit_eV_per_atom": -0.345, "band_gap_with_spin_orbit_eV": 0.0, "states_at_fermi_level_with_spin_orbit_per_eV_per_atom": 0.16, "dimensions_of_bonding": 3, "is_polar": false, "nearest_neighbours_Å": {"Ni–Ga": 2.51, "Ni–Ni": 2.51, "Ta–Ni": 2.54}, "neighbours": {"Ta": "12 Ni (4 at 2.54 and 8 at 2.55 Å) [cuboctahedron]", "Ni1": "4 Ta at 2.54 Å and 8 Ni at 2.55 Å [cuboctahedron]", "Ni2": "8 Ni at 2.51 Å and 4 Ga at 2.54 Å [cuboctahedron]", "Ni3": "8 Ni (2 at 2.51, 4 at 2.54 and 2 at 2.55 Å), 2 Ga at 2.51 Å and 2 Ta at 2.55 Å [cuboctahedron]", "Ga": "12 Ni (8 at 2.51 and 4 at 2.54 Å) [cuboctahedron]"}, "shortest_distances_of_other_pairs_Å": {"Ta–Ga": 3.56, "Ta–Ta": 3.6, "Ga–Ga": 3.6}, "lowest_mixture_of_other_formulas": [{"formula": "TaNi9Ga2", "space_group": "P4/mmm", "share_of_atoms": 0.75, "formation_energy_eV_per_atom": -0.324, "structure_is_by_analogy": true}, {"formula": "TaNi3", "space_group": "I4/mmm", "share_of_atoms": 0.25, "formation_energy_eV_per_atom": -0.341, "structure_is_from": "the Materials Project"}], "energy_above_that_mixture_meV_per_atom": -15}, "notes_on_the_results": {"notes": ["No lower state came from starting with parallel or opposed spins.", "Its electrons could fill whole bands, but these overlap the next by at least 1.56 eV."]}, "run_times": {"relaxation_and_ground_state": ["r²SCAN single point, 13 runs: from 6 s (8 atoms, 100 k-points, spin-polarised) to 50 s (16 atoms, 250 k-points, spin-polarised, light settings) on 4 vCPUs, summing to 3.2 min.", "r²SCAN relaxation (8 atoms, 400 k-points, 5 steps): 6 s on 4 vCPUs (AMD EPYC 9R45).", "r²SCAN single point with band energies (8 atoms, 486 k-points, bands at 234 k-points): 24 s on 4 vCPUs (Intel Xeon Platinum 8488C).", "r²SCAN single point with density of states (8 atoms, 216 k-points, 1,728-point k-mesh for the density of states): 17 s on 4 vCPUs (Intel Xeon Platinum 8488C).", "r²SCAN+SOC single point with density of states (8 atoms, 216 k-points, 1,728-point k-mesh for the density of states): 50 s on 4 vCPUs (Intel Xeon 6975P-C).", "Together these used 19 vCPU-minutes."]}}